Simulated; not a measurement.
{"formula": "TiPtSi", "space_group": "Pnma", "property": "band gap", "method": {"name": "HSE06, without phonons or spin–orbit coupling, but for the values that name the coupling", "program": "dft", "known_error": "In our tests HSE06 closed several narrow gaps, of up to 0.3 eV, and an optical one of 0.75 eV. A zero can also be false where the real crystal has a lower symmetry."}, "caution": "The crystal's structure or ground state is in some doubt; see the notes after the results.", "structure": {"cell": {"a": 6.353, "b": 3.792, "c": 7.346}, "sites": [["Ti", "4c", 0.0268, 0.25, 0.174], ["Pt", "4c", 0.1478, 0.25, 0.5656], ["Si", "4c", 0.2579, 0.25, 0.8763]], "relaxed_in": "r²SCAN", "starting_structure": "a calculated one from the Materials Project"}, "values": {"band_gap_eV": 0.0, "band_gap_with_spin_orbit_eV": 0.0}, "ground_state": {"method": "r²SCAN", "program": "dft", "energy_above_hull_meV_per_atom": 0, "band_gap_eV": 0.0, "band_gap_with_spin_orbit_eV": 0.0, "magnetic_order": "none"}, "notes_on_the_results": {"notes": ["The valence and conduction bands overlap, by at least 0.18 eV.", "When HSE06 is made self-consistent with spin–orbit coupling, any gap is still under 0.05 eV.", "The remaining notes are on the crystal's structure and ground state.", "The ground state's bands, in r²SCAN, touch or overlap only slightly, and that functional can close a real gap."]}, "run_times": {"this_property": ["HSE06 single point with band energies (12 atoms, 108 k-points, bands at 9 k-points): 2.6 min on 16 vCPUs (AMD EPYC).", "HSE06+SOC single point with band energies (12 atoms, 108 k-points, bands at 3 k-points): 10 min on 32 vCPUs (AMD EPYC).", "Together these used 6.2 vCPU-hours."]}}